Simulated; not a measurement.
{"formula": "Sm2CoScO6", "space_group": "P2_1/c", "property": "point defect", "of": {"defect": "Sc on Co's site"}, "method": {"name": "HSE06 supercell at one k-point, with the atoms held where r²SCAN left them after a search in PBEsol, and corrected for its size", "program": "VASP 6.6.1, with our DFT code for the band gap and the permittivities, and pydefect 0.10.1 for the correction"}, "notes": ["Charges from +2 to −2 were calculated, in a supercell of 80 atoms whose images lie 10.8 Å apart. There, at one mean-value k-point, away from Γ, VASP relaxed 15 defect structures with PBEsol, and then, with r²SCAN, the best at each charge that the defect held. A relaxation stops, often at its first step in the second functional, once it is predicted to gain under 4 meV more in the first or 8 meV in the second, and that gain is counted. One that runs out of steps may have up to 50 meV left. The size correction (after Kumagai and Oba) uses a static permittivity of 17.7 to 19.8 by axis.", "The remaining notes are on the crystal's structure and ground state.", "Sm is calculated as trivalent, with its 4f electrons held in the core, so their moment and levels are left out. Its PAW file is pslibrary's, regenerated with an added f projector that was set by agreement with VASP.", "Sm's empty 4f level may really lie below the conduction band, and narrow the gap.", "The gap in r²SCAN is usually too narrow, unless a real 4f level lies inside it."], "caution": "Some of these results are doubtful; see the notes after them.", "values": {"stable_charges": null, "transition_levels": null}, "structure": {"cell": {"a": 5.378, "b": 5.567, "c": 9.348, "beta": 124.58}, "sites": [["Sm", "4e", 0.2346, 0.0569, 0.7495], ["Co", "2a", 0, 0, 0], ["Sc", "2d", 0.5, 0, 0.5], ["O", "4e", 0.143, 0.2135, 0.4504], ["O", "4e", 0.2396, 0.6965, 0.4523], ["O", "4e", 0.3322, 0.0264, 0.2398]], "relaxed_in": "r²SCAN", "starting_structure": "a calculated one from the Alexandria database"}, "ground_state": {"method": "r²SCAN", "program": "our DFT code", "energy_above_hull_meV_per_atom": 9, "magnetic_order_without_4f_moments": "none"}, "notes_on_the_results": {"notes": ["VASP then ran HSE06 on two of the defect's structures and on the perfect cell, with the atoms held. Those are the states that were stable in r²SCAN or might become so, with any other spin that lay lowest in PBEsol but that neither of the two could hold, and the hybrid hasn't tested any other charge. The valence-band top is the perfect cell's highest level, moved by r²SCAN's step from its k-point to the true top, and the gap of 4.3 eV is HSE06's by our DFT code. The 4f electrons of Sm are held in the core, so any band edge, level or trapping that they would bring is left out.", "Its levels in HSE06 aren't settled, since not every run finished soundly.", "Counting from the valence-band top, the study from r²SCAN's energies, in the same gap, has (+1/0) at 0.49 eV. That study's energy at a charge of +1 isn't plain r²SCAN's, whose self-interaction tends to spread a carrier. The trapped hole's energy is taken from its orbital, as calculated in the same structure without that carrier. Not all of that study's levels are settled.", "These further numbers aren't settled. HSE06 has only a state at a charge of 0, and so no level.", "An electron that might trap itself beside it wasn't sought. The host's Co may turn high-spin beside a defect, which wasn't sought, so lower states may have been missed."], "on_the_method": {"known_error": "This sort of defect wasn't checked systematically, but donors' levels deeper than 0.1 eV were 0.3 eV from measured ones on average, and anion vacancies' 0.5 eV."}}, "run_times": {"this_property": ["Our DFT code, r²SCAN single point (20 atoms, 36 k-points): 12 s on 4 vCPUs (Intel Xeon).", "Our DFT code, HSE06 single point with band energies (20 atoms, 54 k-points, bands at 3 k-points): 1.9 min on 16 vCPUs (AMD EPYC).", "Our DFT code, r²SCAN single point with band energies (20 atoms, 90 k-points, bands at 4 k-points): 24 s on 4 vCPUs (Intel Xeon).", "Our DFT code, r²SCAN DFPT Γ-point phonons, permittivity and Born charges with their ground state (20 atoms, 72 k-points, 288-point k-mesh for the field's response in a reduced basis): 17 min on 16 vCPUs (Intel Xeon).", "pydefect, finite-size charge corrections, 16 runs: 2 to 3 s each on 4 vCPUs (AMD EPYC), summing to 40 s.", "Its runs, timed or not, include those on the perfect crystal, and the semilocal search for the defect's structures."]}}